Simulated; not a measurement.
{"formula": "Rb2VTe2S", "space_group": "P-1", "property": "spin–orbit splittings at the band edges", "method": {"name": "r²SCAN with spin–orbit coupling", "program": "dft", "known_error": "In our tests on 11 semiconductors with no atom heavier than tellurium, r²SCAN's split-off energies were typically 5% under the measured ones (in Carrier and Wei, arXiv:cond-mat/0403409), while its gaps are usually too narrow, and its spin splittings have had only one test against measurement (Sakano et al., arXiv:1205.3005)."}, "notes": ["The bands, and so the gap, were made self-consistent with spin–orbit coupling, with no atom moved.", "The crystal has an inversion, which with time reversal keeps every level twofold, so no band's spins are split.", "Coordinates of k are in the reciprocal axes of the conventional cell.", "The remaining notes are on the crystal's structure and ground state.", "Without spin–orbit coupling, a narrow gap in r²SCAN+rVV10 of a compound of Sb, Te, Hg or Tl can be too wide as well as too narrow."], "values": {"r²SCAN_gap_without_the_coupling_eV": 0.86, "r²SCAN_gap_with_the_coupling_eV": 0.86, "valence_top_at": "near k = (0.54, 0.38, 0.58)", "conduction_bottom_at": "Γ", "valence_spin_splitting_meV": 0, "valence_spin_splitting_coefficient_α_eV_Å": 0, "conduction_spin_splitting_meV": 0, "conduction_spin_splitting_coefficient_α_eV_Å": 0}, "structure": {"cell": {"a": 7.319, "b": 7.844, "c": 8.868, "alpha": 76.21, "beta": 68.84, "gamma": 69.28}, "sites": [["Rb", "2i", 0.0817, 0.1719, 0.1706], ["Rb", "2i", 0.3414, 0.5809, 0.3172], ["V", "2i", 0.3914, 0.0415, 0.6527], ["Te", "2i", 0.1604, 0.3522, 0.7294], ["Te", "2i", 0.3949, 0.8131, 0.9019], ["S", "2i", 0.2925, 0.9459, 0.4863]], "relaxed_in": "r²SCAN+rVV10", "starting_structure": "a calculated one from the Open Quantum Materials Database"}, "ground_state": {"method": "r²SCAN+rVV10", "program": "dft", "energy_above_hull_meV_per_atom": 68, "magnetic_order": "none"}, "notes_on_the_results": {"notes": ["Without the coupling, neither edge is a threefold level that lies clear of the other bands, so no split-off energy is given."]}, "run_times": {"this_property": ["r²SCAN single point (12 atoms, 36 k-points): 30 s on 4 vCPUs (Intel Xeon).", "r²SCAN single point (12 atoms, 100 k-points): 18 s on 16 vCPUs (Intel Xeon).", "r²SCAN single point with band energies, 2 runs (12 atoms, 60 k-points): 15 s (bands at 60 k-points) and 25 s (bands at 179 k-points) on 16 vCPUs (Intel Xeon).", "r²SCAN+SOC single point with band energies (12 atoms, 48 k-points, with a search for the band edges over many further k-points): 14 s on 16 vCPUs (AMD EPYC).", "Together these used 21 vCPU-minutes."]}}